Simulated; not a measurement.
{"formula": "MgBe2S3", "space_group": "Cc", "property": "Seebeck coefficient against doping and temperature", "of": {"carriers": "electrons"}, "method": {"name": "Boltzmann equation at a constant relaxation time, on HSE06's bands with spin–orbit coupling, as our own script fitted them to its levels and r²SCAN's", "program": "The DFT code and BoltzTraP2 26.3.1", "known_error": "In our only tests with gaps over 1 eV in r²SCAN, on three oxides and TiCoSb, whose gaps reach 2.2 eV, it fell short of all 14 measured coefficients, typically by a third."}, "notes": ["BoltzTraP2 interpolated the bands from 406 k-points that symmetry leaves distinct, and misses further points near the edges by about 2 meV.", "Each mass is that of one parabolic band with as many electrons and the same conductivity or Seebeck coefficient.", "The values without an axis are for grains of all orientations side by side. In so low a symmetry the axes are the conductivity's principal ones, which are found anew at each doping and temperature.", "While one sign of carrier conducts, the coefficient depends on how the relaxation time changes with energy, and not on its length. The second set of values has scattering in proportion to the density of states, which in doped crystals missed measurements by more, nearly always falling short, and sometimes had the wrong sign.", "Doping only moves the Fermi level in the static crystal's bands, which is crude at 10²¹ per cm³. Phonon drag and polarons are left out, and whether the crystal can be so doped or so heated isn't calculated.", "The remaining notes are on the crystal's structure and ground state.", "The gap in r²SCAN is typically 20 to 30% too narrow, by our tests."], "caution": "Some of these results are doubtful; see the notes after them.", "values": {"net_doping_per_cm3": [1e+18, 1e+19, 1e+20, 1e+21], "seebeck_coefficient_microvolt_per_K": {"300 K": [-377, -189, -61, null], "600 K": [-476, -282, -130, null], "900 K": [-552, -357, -190, null]}, "seebeck_coefficient_with_scattering_by_density_of_states_microvolt_per_K": {"300 K": [-328, -148, -24, null], "600 K": [-415, -222, -56, null], "900 K": [-467, -271, -96, null]}, "seebeck_coefficient_by_axis_microvolt_per_K": {"best conducting": {"300 K": [-376, -188, -59, null], "600 K": [-473, -279, -124, null], "900 K": [-545, -350, -181, null]}, "second": {"300 K": [-376, -188, -60, null], "600 K": [-474, -280, -127, null], "900 K": [-547, -352, -184, null]}, "third": {"300 K": [-378, -190, -65, null], "600 K": [-483, -291, -145, null], "900 K": [-569, -374, -209, null]}}, "conductivity_over_relaxation_time_1e18_per_ohm_m_s": {"300 K": [0.071, 0.7, 6.7, null], "600 K": [0.069, 0.68, 6.6, null], "900 K": [0.066, 0.66, 6.4, null]}, "conductivity_over_relaxation_time_by_axis_1e18_per_ohm_m_s": {"best conducting": {"300 K": [0.083, 0.83, 7.8, null], "600 K": [0.08, 0.8, 7.5, null], "900 K": [0.076, 0.75, 7.1, null]}, "second": {"300 K": [0.078, 0.78, 7.3, null], "600 K": [0.075, 0.75, 7.1, null], "900 K": [0.072, 0.71, 6.8, null]}, "third": {"300 K": [0.05, 0.5, 4.9, null], "600 K": [0.05, 0.5, 5.1, null], "900 K": [0.051, 0.52, 5.3, null]}}, "fermi_level_above_the_conduction_band_bottom_eV": {"300 K": [-0.05, 0.02, 0.19, null], "600 K": [-0.15, -0.02, 0.16, null], "900 K": [-0.28, -0.1, 0.13, null]}, "conductivity_mass_in_electron_masses": {"300 K": [0.4, 0.4, 0.42, null], "600 K": [0.41, 0.41, 0.43, null], "900 K": [0.43, 0.43, 0.44, null]}, "seebeck_mass_in_electron_masses": {"300 K": [0.4, 0.4, 0.45, null], "600 K": [0.44, 0.44, 0.54, null], "900 K": [0.52, 0.53, 0.63, null]}, "highest_power_factor_over_relaxation_time_1e10_W_per_m_K2_s": {"300 K": 5.8, "600 K": 20, "900 K": 37}, "doping_at_that_power_factor_per_cm3": {"300 K": 5e+20, "600 K": 5e+20, "900 K": 6e+20}, "seebeck_coefficient_at_that_power_factor_microvolt_per_K": {"300 K": -45, "600 K": -78, "900 K": -105}, "with_a_coefficient_of_at_least_100_microvolt_per_K": {"highest_power_factor_over_relaxation_time_1e10_W_per_m_K2_s": {"300 K": 2.7, "600 K": 17}, "doping_at_that_power_factor_per_cm3": {"300 K": 2e+19, "600 K": 3e+20}, "seebeck_coefficient_at_that_power_factor_microvolt_per_K": {"300 K": -129, "600 K": -101}}, "gap_of_these_bands_eV": 4.1}, "structure": {"cell": {"a": 6.264, "b": 10.977, "c": 6.203, "beta": 108.31}, "sites": [["Mg", "4a", 0, 0.0883, 0], ["Be", "4a", 0.0028, 0.4168, 0.994], ["Be", "4a", 0.4956, 0.243, 0.9931], ["S", "4a", 0.3538, 0.3978, 0.0944], ["S", "4a", 0.3583, 0.2302, 0.627], ["S", "4a", 0.4072, 0.0803, 0.1303]], "relaxed_in": "r²SCAN", "starting_structure": "a calculated one from the Alexandria database"}, "ground_state": {"method": "r²SCAN", "program": "dft", "energy_above_hull_meV_per_atom": 66, "magnetic_order": "none"}, "notes_on_the_results": {"notes": ["The bands are r²SCAN's, corrected by a fit to HSE06's own levels at 58 k-points. Near the edges the fit misses a point that is left out of it by about 1 meV, on average.", "The bands have a gap of 4.10 eV, against a gap of 3.59 eV in r²SCAN with spin–orbit coupling.", "Within 0.3 eV of their bottom, the conduction bands have minima at the zone-boundary point k = (0, 1, 0) (one valley) and at the zone-boundary point k = (0.5, 0.5, −0.5) (2 valleys, 0.25 eV higher). Here k is in the reciprocal axes of the conventional cell. Valleys with a barrier of under 15 meV between them count as one.", "A null Seebeck coefficient at one doping is where the Fermi level would lie over 0.5 eV beyond the gap, which wasn't calculated.", "The highest power factor is sought among the dopings of 10¹⁷ to 10²¹ per cm³ that give the coefficient the carriers' own sign, and leave the Fermi level within 0.5 eV of the gap. At 300 and 600 K its coefficient is under 100 μV/K in size, so the carriers' own conduction of heat would leave a poor thermoelectric."]}, "run_times": {"this_property": ["r²SCAN+SOC single point with band energies, 5 runs (12 atoms, 60 k-points): from 11 s (bands at 10 k-points) to 35 s (bands at 171 k-points) on 16 vCPUs (AMD EPYC), summing to 1.9 min.", "Gaussian-process model of a hybrid's correction to the bands, 3 runs: 3 s each on 4 vCPUs (AMD EPYC), summing to 9 s.", "HSE06+SOC single point with band energies, 2 runs (12 atoms, 3×3×3 k-mesh, light settings): 77 s (bands at 20 k-points) and 2.2 min (bands at 28 k-points) on 16 vCPUs (AMD EPYC).", "BoltzTraP2, band interpolation and Boltzmann transport (12 atoms, 16 bands, 406 irreducible k-points): 8 s on 4 vCPUs (AMD EPYC).", "BoltzTraP2, band interpolation and search for valleys (12 atoms, 16 bands, 406 irreducible k-points): 4 s on 4 vCPUs (AMD EPYC).", "Together these used 88 vCPU-minutes."]}}